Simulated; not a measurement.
{"formula": "AgCd2GaSe2S2", "space_group": "Cm", "property": "large polarons", "method": {"name": "r²SCAN+rVV10, by Fröhlich's model and Feynman's solution of it, from the band masses, the Born charges and the vibrations at Γ, with the response to a field in r²SCAN", "program": "dft", "known_error": "In our tests on six simple semiconductors and halides, the electrons' coupling lay within 20% of the value that follows from measurements in five (listed by Devreese, arXiv:cond-mat/0004497) and was half of it in CuCl (whose measured phonon we took from memory), and holes, edges of d or f bands and compounds of Pb, Bi or Po weren't tested."}, "notes": ["Spin–orbit coupling is left out. Where an edge is made of the levels of Se, other than s levels, it can change that carrier's mass severalfold, and the other values change with the mass.", "Masses are in electron masses, at the polar phonons' energy from each band edge, and α is the Fröhlich coupling. The model leaves out short-range forces, which can trap a carrier whatever its α.", "The remaining notes are on the crystal's structure and ground state.", "r²SCAN+rVV10 puts Cu's and Ag's filled d levels too high, so such a compound's gap is typically 0.6 to 1.1 eV too narrow, and can close."], "caution": "Some of these results are doubtful; see the notes after them.", "values": {"electron_frohlich_coupling": 0.453, "electron_polaron_binding_meV": 12, "electron_polaron_mass_m_e": 0.15, "hole_frohlich_coupling": 0.918, "hole_polaron_binding_meV": 24, "hole_polaron_mass_m_e": 0.51, "mean_longitudinal_polar_phonon_meV": 26}, "structure": {"cell": {"a": 14.988, "b": 4.046, "c": 7.223, "beta": 115.86}, "sites": [["Ag", "2a", 0, 0, 0], ["Cd", "2a", 0.2117, 0, 0.882], ["Cd", "2a", 0.7344, 0, 0.4397], ["Ga", "2a", 0.4801, 0, 0.4591], ["Se", "2a", 0.3009, 0, 0.2993], ["Se", "2a", 0.8032, 0, 0.8294], ["S", "2a", 0.024, 0, 0.6654], ["S", "2a", 0.5487, 0, 0.2384]], "relaxed_in": "r²SCAN+rVV10", "starting_structure": "a calculated one from the Alexandria database"}, "ground_state": {"method": "r²SCAN+rVV10", "program": "dft", "energy_above_hull_meV_per_atom": 84, "magnetic_order": "none"}, "notes_on_the_results": {"notes": ["ε∞ is 6.95 and ε₀ is 10.8, and 1/ε∞ − 1/ε₀, as a mean over directions, is 0.0514. The longitudinal polar modes that screen most lie between 16 and 44 meV.", "Electrons, at Γ: the conductivity mass is 0.14, and α uses ⟨√m⟩² = 0.14. Summed over the polar modes, α is 0.45, and with a mean phonon of 26 meV the length √(ħ/2mω) is 32.6 Å. The polaron is bound by 11.8 meV, and its mass is 0.15.", "Holes, at Γ: the conductivity mass is 0.39, and α uses ⟨√m⟩² = 0.58. Summed over the polar modes, α is 0.92, and with a mean phonon of 25 meV the length √(ħ/2mω) is 16.1 Å. The polaron is bound by 23.6 meV, and its mass is 0.51. With the band's anisotropy, the coupling adds to the polaron's mass, to first order, as α = 1.57 would in a round band. By direction and band, the masses run from about 0.097 to 2.6 or more, so one mass stands for them only roughly.", "Each band within 0.12 eV of an edge is calculated out to 0.4 Å⁻¹ from it, and interpolated smoothly between the calculated directions. The conductivity mass is from the carriers' mean squared speed in those bands, by Boltzmann's weights. Their kT is set to two fifths of the phonons' energy, so that a parabolic band's current would be carried at that energy.", "For the coupling and the range of masses, a band is taken as a parabola in each direction, which understates α and the polaron's mass where it flattens further out. Where it doesn't reach the phonons' energy, the parabola is fitted where it comes nearest to that, and is rough. In the coupling, a split-off band counts by its Boltzmann factor at 300 K, or is left out if it's over 0.04 eV away and flat in some direction. A polaron's mass is the conductivity mass times the factor that Feynman's whole solution gives for the ellipsoid that best fits its band.", "With so narrow a calculated gap, ε∞ and a light band's mass can be far off, and the polarons' values with them.", "The remaining notes are on the crystal's structure and ground state.", "Learned potentials relaxed some other structures of this formula and put them higher, and DFT didn't calculate them, so one may still be lower."]}, "run_times": {"this_property": ["r²SCAN+rVV10 finite-difference Γ-point phonons with their ground state (8 atoms, 200 k-points): 2.6 min on 16 vCPUs (AMD EPYC).", "r²SCAN DFPT permittivity and Born charges with their ground state (8 atoms, 200 k-points, further k-points of its own for the field's response): 3.3 min on 16 vCPUs (Intel Xeon).", "r²SCAN+rVV10 single point with band energies (8 atoms, 135 k-points, bands at 105 k-points): 11 s on 16 vCPUs (AMD EPYC).", "Together these used 97 vCPU-minutes."]}}